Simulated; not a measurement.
{"formula": "Zr6Nb2O17", "space_group": "C2", "property": "electric field gradients and quadrupole couplings", "method": {"name": "r²SCAN", "program": "dft", "known_error": "In our tests on 74 crystals, 83 quadrupole couplings of various elements lay typically 10% from the measured ones, and within 25% four times in five, though small ones can be far off."}, "notes": ["The gradients are for atoms at rest. Vzz is the tensor's principal value of largest size. A coupling is the size of eQVzz/h, for the isotope's tabulated quadrupole moment Q (Stone, IAEA, INDC(NDS)-0833, 2021). A site's number counts its element's sites in the structure's order.", "The remaining notes are on the crystal's structure and ground state.", "In a wide-gap oxide of Ti, V, Nb, Ta, Mo or W, the gap in r²SCAN is typically 0 to 15% below the measured edge of absorption, by our tests."], "caution": "Some of these results are doubtful; see the notes after them.", "structure": {"cell": {"a": 41.522, "b": 5.25, "c": 4.98, "beta": 95.91}, "sites": [["Zr", "2a", 0, 0.0031, 0], ["Zr", "2b", 0, 0.5, 0.5], ["Zr", "4c", 0.0648, 0.1277, 0.5385], ["Zr", "4c", 0.1271, 0.1965, 0.1274], ["Zr", "4c", 0.1275, 0.6921, 0.6042], ["Zr", "4c", 0.1903, 0.619, 0.19], ["Zr", "4c", 0.2484, 0.6994, 0.7353], ["Nb", "4c", 0.0653, 0.6298, 0.0794], ["Nb", "4c", 0.1877, 0.123, 0.652], ["O", "4c", 0.0233, 0.1755, 0.714], ["O", "4c", 0.0261, 0.6708, 0.8329], ["O", "4c", 0.0355, 0.3503, 0.2539], ["O", "4c", 0.0353, 0.8379, 0.3024], ["O", "4c", 0.083, 0.3192, 0.8979], ["O", "4c", 0.0843, 0.8054, 0.782], ["O", "4c", 0.0955, 0.4299, 0.3828], ["O", "4c", 0.0953, 0.9146, 0.2876], ["O", "4c", 0.1412, 0.0484, 0.7807], ["O", "4c", 0.1426, 0.5429, 0.9688], ["O", "4c", 0.1583, 0.3898, 0.4426], ["O", "4c", 0.1586, 0.8987, 0.3482], ["O", "4c", 0.1957, 0.257, 0.0025], ["O", "4c", 0.1969, 0.787, 0.8265], ["O", "4c", 0.2178, 0.3982, 0.5193], ["O", "4c", 0.2192, 0.9241, 0.4155], ["O", "4c", 0.244, 0.5597, 0.1065]], "relaxed_in": "r²SCAN", "starting_structure": "a calculated one from the Materials Project"}, "values": {"sites": {"Zr1": {"Vzz_1e21_V_per_m2": -16.4, "asymmetry": 0.17, "isotope": "91Zr", "quadrupole_coupling_size_MHz": 70.0, "highest_NQR_line_MHz": 20.9}, "Zr2": {"Vzz_1e21_V_per_m2": -11.8, "asymmetry": 0.05, "isotope": "91Zr", "quadrupole_coupling_size_MHz": 50.3, "highest_NQR_line_MHz": 15.1}, "Zr3": {"Vzz_1e21_V_per_m2": -4.8, "asymmetry": 0.81, "isotope": "91Zr", "quadrupole_coupling_size_MHz": 20.4, "highest_NQR_line_MHz": 5.58}, "Zr4": {"Vzz_1e21_V_per_m2": 5.06, "asymmetry": 0.56, "isotope": "91Zr", "quadrupole_coupling_size_MHz": 21.5, "highest_NQR_line_MHz": 6.12}, "Zr5": {"Vzz_1e21_V_per_m2": 6.14, "asymmetry": 0.53, "isotope": "91Zr", "quadrupole_coupling_size_MHz": 26.1, "highest_NQR_line_MHz": 7.47}, "Zr6": {"Vzz_1e21_V_per_m2": 1.36, "asymmetry": 0.59, "isotope": "91Zr", "quadrupole_coupling_size_MHz": 5.78, "highest_NQR_line_MHz": 1.64}, "Zr7": {"Vzz_1e21_V_per_m2": 10.0, "asymmetry": 0.11, "isotope": "91Zr", "quadrupole_coupling_size_MHz": 42.6, "highest_NQR_line_MHz": 12.7}, "Nb1": {"Vzz_1e21_V_per_m2": -4.03, "asymmetry": 0.61, "Vzz_axis": "at 66° to its shortest bond (to O)", "isotope": "93Nb", "quadrupole_coupling_size_MHz": 31.2, "highest_NQR_line_MHz": 5.04}, "Nb2": {"Vzz_1e21_V_per_m2": 9.76, "asymmetry": 0.31, "Vzz_axis": "at 77° to its shortest bond (to O)", "isotope": "93Nb", "quadrupole_coupling_size_MHz": 75.5, "highest_NQR_line_MHz": 12.5}, "O1": {"Vzz_1e21_V_per_m2": -3.69, "asymmetry": 0.45, "isotope": "17O", "quadrupole_coupling_size_MHz": 2.28, "highest_NQR_line_MHz": 0.66}, "O2": {"Vzz_1e21_V_per_m2": -4.65, "asymmetry": 0.35, "isotope": "17O", "quadrupole_coupling_size_MHz": 2.88, "highest_NQR_line_MHz": 0.844}, "O3": {"Vzz_1e21_V_per_m2": 1.97, "asymmetry": 0.95, "isotope": "17O", "quadrupole_coupling_size_MHz": 1.22, "highest_NQR_line_MHz": 0.325}, "O4": {"Vzz_1e21_V_per_m2": -1.7, "asymmetry": 0.37, "isotope": "17O", "quadrupole_coupling_size_MHz": 1.05, "highest_NQR_line_MHz": 0.307}, "O5": {"Vzz_1e21_V_per_m2": -4.62, "asymmetry": 0.45, "isotope": "17O", "quadrupole_coupling_size_MHz": 2.86, "highest_NQR_line_MHz": 0.827}, "O6": {"Vzz_1e21_V_per_m2": -4.52, "asymmetry": 0.58, "isotope": "17O", "quadrupole_coupling_size_MHz": 2.8, "highest_NQR_line_MHz": 0.793}, "O7": {"Vzz_1e21_V_per_m2": -1.47, "asymmetry": 0.9, "isotope": "17O", "quadrupole_coupling_size_MHz": 0.907, "highest_NQR_line_MHz": 0.244}, "O8": {"Vzz_1e21_V_per_m2": 3.65, "asymmetry": 0.35, "isotope": "17O", "quadrupole_coupling_size_MHz": 2.26, "highest_NQR_line_MHz": 0.662}, "O9": {"Vzz_1e21_V_per_m2": 3.62, "asymmetry": 0.89, "isotope": "17O", "quadrupole_coupling_size_MHz": 2.24, "highest_NQR_line_MHz": 0.603}, "O10": {"Vzz_1e21_V_per_m2": -2.82, "asymmetry": 0.38, "isotope": "17O", "quadrupole_coupling_size_MHz": 1.75, "highest_NQR_line_MHz": 0.51}, "O11": {"Vzz_1e21_V_per_m2": -2.4, "asymmetry": 0.62, "isotope": "17O", "quadrupole_coupling_size_MHz": 1.48, "highest_NQR_line_MHz": 0.418}, "O12": {"Vzz_1e21_V_per_m2": -1.51, "asymmetry": 0.8, "isotope": "17O", "quadrupole_coupling_size_MHz": 0.936, "highest_NQR_line_MHz": 0.256}, "O13": {"Vzz_1e21_V_per_m2": -3.03, "asymmetry": 0.89, "isotope": "17O", "quadrupole_coupling_size_MHz": 1.88, "highest_NQR_line_MHz": 0.505}, "O14": {"Vzz_1e21_V_per_m2": -3.17, "asymmetry": 1.0, "isotope": "17O", "quadrupole_coupling_size_MHz": 1.97, "highest_NQR_line_MHz": 0.52}, "O15": {"Vzz_1e21_V_per_m2": 2.61, "asymmetry": 0.96, "isotope": "17O", "quadrupole_coupling_size_MHz": 1.61, "highest_NQR_line_MHz": 0.429}, "O16": {"Vzz_1e21_V_per_m2": 1.82, "asymmetry": 0.08, "isotope": "17O", "quadrupole_coupling_size_MHz": 1.12, "highest_NQR_line_MHz": 0.337}, "O17": {"Vzz_1e21_V_per_m2": -2.2, "asymmetry": 0.43, "isotope": "17O", "quadrupole_coupling_size_MHz": 1.36, "highest_NQR_line_MHz": 0.394}}}, "ground_state": {"method": "r²SCAN", "program": "dft", "energy_above_hull_meV_per_atom": 20, "magnetic_order": "none"}, "notes_on_the_results": {"notes": ["By Löwdin's projections, Nb1's d orbitals hold 2.96 electrons, and dxy + dx²−y² − (dxz + dyz)/2 − dz² is −0.01, with z along the axis of Vzz; Nb2's d orbitals hold 2.98 electrons, and dxy + dx²−y² − (dxz + dyz)/2 − dz² is +0.04, with z along the axis of Vzz. These counts move charge from anions to cations, so they compare only between sites with like neighbours, and to about 0.03 electron. A positive imbalance makes Vzz more positive, but uneven p orbitals, which aren't counted, often outweigh it.", "Where the asymmetry is near 1, Vzz's sign and axis say little."]}, "run_times": {"this_property": ["r²SCAN single point with electric field gradients (50 atoms, 81 k-points): 34 s on 16 vCPUs (AMD EPYC).", "r²SCAN single point (50 atoms, 81 k-points): 76 s on 16 vCPUs (AMD EPYC).", "Together these used 29 vCPU-minutes."]}}